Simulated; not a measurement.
{"formula": "WIr5Ga4", "space_group": "P4/mmm", "property": "orbital make-up of the electronic states", "method": {"name": "r²SCAN, with Löwdin's projections of the states", "program": "our DFT code", "known_error": "In our tests on 61 crystals, our DFT code and VASP agreed within 0.05 eV on a centre and 1 point on a share nine times in ten, but another choice of orbitals often changes a share by 10 to 60% of itself, and typically moves a centre by 0.1 eV, or by 0.3 for an early metal's d and 0.7 for a metal's p."}, "notes": ["Our DFT code projects the states on free atoms' orbitals, made orthogonal by Löwdin's method, and our own script averages over energy, so counts and shares are approximate.", "A shell's centre is the mean energy of the middle 80% of its filled states, over all its element's atoms, and its marks are the means around their 10% and 90% points. Its count includes its share of the bonds, so a formally empty shell has one too.", "Energies are from the Fermi level, and states are counted down to −12 eV, or −17 for W 5d, Ga 4s and Ga 4p. A shell may have gaps between its marks, so its centre is a mean and needn't be a level. Weight in a distant band can pull a mark far out, and the centre too.", "Densities of states are of both spins, and are converged to about 5%, except beside narrow peaks and in dips. Those at the Fermi level are averaged over about 0.1 eV, so beside a steep edge they take in its tail.", "The rest of the states lies in shells that aren't named, such as most elements' outer s, or in no orbital, as between the atoms. Most metals' empty p shells aren't projected on, so their neighbours' counts and shares take in part of that weight.", "These states are calculated without spin–orbit coupling, which would split Ir 5d and W 5d."], "values": {"filled_shells": {"W 5d": {"electrons_per_atom": 4.8, "centre_eV": -3.5, "lower_mark_eV": -6.2, "upper_mark_eV": -0.8}, "Ir 5d": {"electrons_per_atom": 8.0, "centre_eV": -3.46, "lower_mark_eV": -6.3, "upper_mark_eV": -1.3}, "Ga 4s": {"electrons_per_atom": 1.0, "centre_eV": -8.51, "lower_mark_eV": -11.3, "upper_mark_eV": -4.3}, "Ga 4p": {"electrons_per_atom": 2.2, "centre_eV": -5.36, "lower_mark_eV": -9.7, "upper_mark_eV": -1.8}}, "states_at_the_fermi_level_per_eV_per_atom": 0.34, "mean_states_per_eV_per_atom_in_ranges_from_the_fermi_level": {"−1.5 to 0 eV": 0.49, "−0.3 to 0 eV": 0.3, "0 to 0.3 eV": 0.37, "0 to 1.5 eV": 0.42}, "shares_at_the_fermi_level_percent": {"Ir 5d": 54, "W 5d": 19, "Ga 4p": 12, "Ga 4s": 5, "the rest": 9}, "states_at_the_fermi_level_per_eV_per_atom_of_its_element": {"W 5d": 0.64, "Ir 5d": 0.37, "Ga 4s": 0.045, "Ga 4p": 0.1}}, "structure": {"cell": {"a": 2.887, "c": 16.861}, "sites": [["W", "1a", 0, 0, 0], ["Ir", "1d", 0.5, 0.5, 0.5], ["Ir", "2h", 0.5, 0.5, 0.1093], ["Ir", "2h", 0.5, 0.5, 0.3044], ["Ga", "2g", 0, 0, 0.2089], ["Ga", "2g", 0, 0, 0.4028]], "relaxed_in": "r²SCAN", "starting_structure": "a calculated one from the Alexandria database"}, "ground_state": {"method": "r²SCAN", "program": "our DFT code", "energy_above_hull_meV_per_atom": 66, "magnetic_order": "none"}, "notes_on_the_results": {"notes": ["Within 1.5 eV of the Fermi level the density of states, per eV and atom and averaged over about 0.1 eV, is highest (1.02) at the lower end of that range. Within 1.5 eV of the Fermi level it is lowest (0.30) at −0.20 eV."]}, "run_times": {"this_property": ["Our DFT code, r²SCAN single point with density of states (10 atoms, 432 k-points, 2,116-point k-mesh for the density of states): 26 s on 16 vCPUs (Intel Xeon)."]}}